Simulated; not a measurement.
{"formula": "CaAlSiO4F", "space_group": "C2/c", "property": "point defect", "of": {"defect": "S on F's site"}, "method": {"name": "r²SCAN supercell at one k-point, searched from several starting structures in PBEsol, relaxed in VASP, given its energies by single points in our DFT code, corrected for its size, and set against HSE06's band edges", "program": "VASP 6.6.1 for the supercells' structures, with our DFT code for their energies, our DFT code for the band edges and the permittivity, and pydefect 0.10.1 for the correction", "known_error": "Twenty-four acceptors' levels were 0.26 eV from measured ones on average, and mostly too deep; formation energies were 0.5 eV off for Schottky and Frenkel pairs, nearly all in halides, and a like calculation of neutral oxygen vacancies was 0.8 eV off. All those tests but the oxygen vacancies' had VASP's energies for the supercells, and not our DFT code's. The cells weren't relaxed again in our DFT code, which would usually change the energies only slightly. A capture's relaxation and emission peak are more sensitive to that."}, "notes": ["Charges from +3 to −1 were calculated, in a supercell of 80 atoms whose images lie 9.8 Å apart. There, at one mean-value k-point, away from Γ, VASP relaxed twelve defect structures with PBEsol, and then, with r²SCAN, the best at each charge that the defect held. A relaxation stops, often at its first step in the second functional, once it is predicted to gain under 4 meV more in the first or 8 meV in the second, and that gain is counted. One that runs out of steps may have up to 50 meV left. The size correction (after Kumagai and Oba) uses a static permittivity of 7.2 to 12.4 by axis.", "The remaining notes are on the crystal's structure and ground state.", "The gap in r²SCAN is typically 20 to 30% too narrow, by our tests."], "caution": "Some of these results are doubtful; see the notes after them.", "values": {"host_band_gap_eV": 7.27, "stable_charges": [3, 1, 0, -1], "further_charges_may_be_stable": true, "transition_levels": [{"charges": "+3/+1", "above_valence_band_eV": 1.77, "below_conduction_band_eV": 5.5}, {"charges": "+1/0", "above_valence_band_eV": 2.56, "below_conduction_band_eV": 4.71}, {"charges": "0/-1", "above_valence_band_eV": 2.9, "below_conduction_band_eV": 4.37}], "formation_energy_with_fermi_level_at_valence_band_top_eV": {"+3": null, "+2": 0.99, "+1": 2.25, "0": 4.81, "-1": 7.71}, "formation_energy_with_fermi_level_in_mid_gap_eV": 4.08, "growth_for_these_energies": {"favours_the_defect": "most", "chemical_potentials_from_elements_at_0_K_eV": {"S": 0.0, "F": -3.92}, "in_equilibrium_with": ["elemental S", "solid SiO₂ from the Materials Project", "solid Al₂SiO₅ from the Materials Project", "solid Ca₃Al₂Si₃O₁₂ from the Materials Project", "solid CaS from the Materials Project"]}, "unpaired_electrons": {"+3": null, "+1": 0, "0": 1, "-1": 0}, "capture_of_a_carrier": {"charge_before": 0, "captures": "electron", "zero_phonon_line_eV": 4.37, "relaxation_energy_eV": 1.61, "mean_phonon_energy_meV": 61, "huang_rhys_factor": null, "classical_barrier_to_nonradiative_capture_eV": null, "emission_peak_if_radiative_eV": 2.76, "emission_width_at_300_K_eV": 0.81}}, "structure": {"cell": {"a": 6.445, "b": 8.503, "c": 6.923, "beta": 114.81}, "sites": [["Ca", "4e", 0, 0.3356, 0.25], ["Al", "4a", 0, 0, 0], ["Si", "4e", 0, 0.6855, 0.25], ["O", "8f", 0.0981, 0.2054, 0.6113], ["O", "8f", 0.196, 0.4345, 0.9075], ["F", "4e", 0, 0.0676, 0.25]], "relaxed_in": "r²SCAN", "starting_structure": "a measured one from the Crystallography Open Database"}, "ground_state": {"method": "r²SCAN", "program": "our DFT code", "energy_above_hull_meV_per_atom": 0, "magnetic_order": "none"}, "notes_on_the_results": {"notes": ["Aligned by the mean electrostatic potential, HSE06's valence-band top lies 0.85 eV below r²SCAN's, and its conduction-band bottom 0.23 eV above r²SCAN's, whose gap is 6.18 eV with the supercell's settings. Unless it is said below, a deep level stays put while those edges move, so its depth changes by that edge's shift.", "The formation energies and levels are from single points in our DFT code with r²SCAN, at the same k-point, on the structures that VASP relaxed: the perfect cell's and the defect's at charges of +3, +2, +1, 0 and −1. The elements' energies are our DFT code's too, as the chemical potentials are. The structures, the spins, the orbitals that decide which states count and the relaxation that follows a capture are VASP's. So are r²SCAN's own gap and band edges above.", "The level (+3/+1) takes more than one electron at once (negative U), and there the charge +2 lies 0.52 eV higher.", "At a charge of −1, it has 2 Al at 2.13 to 2.16 Å, 3 Ca at 2.58 to 3.01 Å and 1 Si at 2.78 Å, where F had 2 Al at 1.82 Å and 1 Ca at 2.28 Å, and lies 0.9 Å off the site. At a charge of 0, with one unpaired electron and 67% of the atoms' spin on one S, it has 2 Al at 2.13 to 2.17 Å and 1 Ca at 2.48 Å, where F had 2 Al at 1.82 Å and 1 Ca at 2.28 Å, and lies 0.3 Å off the site, and one Ca atom has moved 0.9 Å off its site. At a charge of +1, it has 1 O at 1.71 Å, where F had 2 Al at 1.82 Å and 1 Ca at 2.28 Å (of which 1 Ca is now 2.52 Å away and 2 Al are now 2.13 to 2.32 Å away), and lies 0.6 Å off the site, and one Ca atom has moved 0.8 Å off its site. At a charge of +3, it has 2 O at 1.63 Å, where F had 2 Al at 1.82 Å and 1 Ca at 2.28 Å (of which 1 Ca is now 3.11 Å away and 2 Al are now 2.40 to 2.90 Å away), and lies 1.3 Å off the site, and one Al atom has moved 1.6 Å away from the defect's site.", "At a charge of 0 the defect can capture an electron from the conduction-band bottom, which frees 4.37 eV. The atoms then move, by 9.2 amu^½ Å in mass-weighted distance, and give 1.61 eV to phonons, so the emission peaks at 2.76 eV. Of that relaxation, 0.58 eV is the correction for the cell's size, mostly for the ions' polarisation beyond it. The motion and its forces are only those within the cell. By the forces that set off that motion, the phonons' mean energy is 61 meV. That makes the band 0.74 eV wide at half its height in the cold, and 0.81 eV at 300 K. The classical barrier to capture and the Huang–Rhys factor are too sensitive to the small forces that were left on the initial structure to be given. Any error in HSE06's gap passes into these energies. Stiff modes rule the phonons' mean energy, and far softer ones the atoms' motion, so a Huang–Rhys factor made from that energy couldn't be trusted. In our tests in GaN, this method's emission peaks were 0.15 to 0.9 eV too low.", "F₂ and O₂ are taken as no richer than at 1000 K and 1 bar, and all else is at 0 K. With the Fermi level near enough to the valence-band top its energy may be below zero, and if so it would form until it had pushed the Fermi level back.", "The size correction reaches 2.3 eV, so the energy at a charge of +3 is less sure. No charge more positive than +3 was calculated, though it may reach one, so a level may be missing, and the formation energy too high. Only the nearest neighbours are listed, so longer bonds may be left out. HSE06 often makes so wide a gap too narrow, by a few tenths of an eV or, in the widest, by over 2 eV, so levels may lie further from one edge or both than is given, and one just inside the true gap may be missed. The edges' error also passes into the formation energies of charged states, and of those with a shallow or localised carrier.", "At one or more charges, the potentials at the distant atoms, on which the correction for the supercell's size is aligned, disagree among themselves. So that correction is unusually uncertain there, and the values that it's likeliest to spoil aren't given.", "With two or more holes, this defect may have a lower structure than the search found, since the atoms around it can then bond or move in more ways than were tried. So the values that this is likeliest to change aren't given, and the others are for the structures that were found."]}, "run_times": {"this_property": ["Our DFT code, r²SCAN single point, 7 runs: from 8 s (16 atoms, 63 k-points) to 55 s (80 atoms, 1 k-point, spin-polarised, charged cell) on 4 vCPUs, summing to 3.7 min.", "Our DFT code, HSE06 single point (16 atoms, 30 k-points): 19 s on 16 vCPUs (AMD EPYC).", "Our DFT code, r²SCAN single point with band energies (16 atoms, 135 k-points, bands at 4 k-points): 17 s on 4 vCPUs (AMD EPYC).", "Our DFT code, r²SCAN DFPT Γ-point phonons, permittivity and Born charges with their ground state (16 atoms, 63 k-points, further k-points of its own for the field's response): 32 s on 16 vCPUs (AMD EPYC).", "pydefect, finite-size charge corrections, 15 runs: 1 to 4 s each on 4 vCPUs, summing to 38 s.", "Its runs, timed or not, include those on the perfect crystal, and any on an element, but not those behind its hull of competing phases."]}}